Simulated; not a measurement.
{"formula": "NaAg2(HF2)F2", "space_group": "Fmm2", "property": "relaxed structure and formation energy", "method": {"name": "r²SCAN", "program": "dft", "known_error": "On oxides and halides in our tests, it missed measured formation enthalpies by 0.07 eV per atom and volumes by 1% on average. Its competing phases and elements may have used any of our builds. Put on one zero, their energies agreed within 0.13 meV per atom in nine of ten, but about one magnetic run in fifty ended in another state."}, "notes": ["A learned potential took the relaxation's first steps, and DFT finished it. No distortion of lower symmetry was looked for, except any that an order of spins or orbitals brings, so the crystal may be unstable against one.", "The hull is built from a list of measured and predicted phases of these elements, in the same method. Most of those were relaxed by a learned potential and then loosely by DFT, which in a few left the potential's cell as it was.", "In our tests the cohesive energies of 22 transition metals missed by 0.4 eV per atom on average, and a compound carries its elements' errors in proportion.", "A label such as F1 counts that element's sites, in the structure's order.", "The formation energy is relative to bcc Na, fcc Ag, H₂ molecules and F₂ molecules.", "Our list of phases has no other structure of this formula, so none was compared.", "r²SCAN puts Cu's and Ag's filled d levels too high, so such a compound's gap is typically 1 to 2 eV too narrow, and can close."], "values": {"formation_energy_eV_per_atom": -1.703, "energy_above_hull_meV_per_atom": 70, "cohesive_energy_eV_per_atom": 3.29, "band_gap_eV": 1.22, "gap_is_direct": false, "least_direct_gap_eV": 2.05, "density_g_per_cm3": 4.6, "volume_Å3_per_atom": 14.26, "magnetic_order": "none", "dimensions_of_bonding": 3, "is_polar": true, "nearest_neighbours_Å": {"H–F": 1.14, "Na–F": 2.2, "Ag–F": 2.38}, "neighbours": {"Na": "6 F (2 at 2.20, 2 at 2.28 and 2 at 2.52 Å) [NaF₆ octahedron, uneven bonds, angles 54 to 105°]", "Ag": "6 F (2 at 2.38, 2 at 2.39 and 2 at 2.70 Å) and 2 Ag at 2.94 Å", "H": "2 F at 1.14 Å (169° apart)", "F1": "1 Na at 2.20 Å and 4 Ag (2 at 2.38 and 2 at 2.39 Å)", "F2": "1 H at 1.14 Å, 2 Na at 2.28 and 2.52 Å and 2 Ag at 2.70 Å"}, "shortest_distances_of_other_pairs_Å": {"Na–Ag": 3.49}, "lowest_mixture_of_other_formulas": [{"formula": "AgF", "space_group": "P6_3/mmc", "share_of_atoms": 0.5, "formation_energy_eV_per_atom": -1.159, "structure_is_from": "our own calculations"}, {"formula": "NaHF2", "space_group": "R-3m", "share_of_atoms": 0.5, "formation_energy_eV_per_atom": -2.387, "structure_is_from": "the Materials Project"}], "energy_above_that_mixture_meV_per_atom": 70}, "structure": {"cell": {"a": 5.882, "b": 10.647, "c": 7.286}, "sites": [["Na", "4a", 0, 0, 0], ["Ag", "8b", 0.25, 0.25, 0.2349], ["H", "4a", 0, 0, 0.677], ["F", "8c", 0, 0.2063, 0.9838], ["F", "8d", 0.1928, 0, 0.6917]], "relaxed_in": "r²SCAN", "before_relaxation": {"source": "a calculated one from the Alexandria database", "space_group": "Fmm2", "cell": {"a": 6.276, "b": 10.93, "c": 7.058}, "sites": [["Na", "4a", 0, 0, 0], ["Ag", "8b", 0.25, 0.25, 0.2362], ["H", "4a", 0, 0, 0.6584], ["F", "8c", 0, 0.2046, 0.9853], ["F", "8d", 0.183, 0, 0.6741]]}}, "notes_on_the_results": {"notes": ["Through its 6 F, Na shares edges with 8 Ag, and corners with 4 Na (Na–F–Na 154°). Through its 6 F, Ag shares edges with 4 Na and 4 Ag, and corners with 6 Ag (Ag–F–Ag 158 to 160°).", "The AgF in the mixture lies 20 meV per atom below a measured form, which is in space group Fm-3m (COD 9008598).", "No lower state came from starting with parallel or opposed spins.", "The band gap is indirect, from the zone-boundary point k = (0, 0, 1) to Γ. The least direct gap lies at Γ. Here k is in the reciprocal axes of the conventional cell."]}, "run_times": {"relaxation_and_ground_state": ["The learned potential PET-MAD, first guess at the structure, which DFT may not use (8 atoms): 15 s on 4 vCPUs (Intel Xeon).", "r²SCAN single point, 6 runs: from 5 s (8 atoms, 63 k-points, light settings) to 13 s (16 atoms, 32 k-points, spin-polarised, light settings) on 4 vCPUs (Intel Xeon), summing to 54 s.", "r²SCAN relaxation (8 atoms, 96 k-points, 5 steps): 11 s on 4 vCPUs (Intel Xeon).", "r²SCAN single point with band energies, 2 runs (8 atoms, 96 k-points): 13 s (bands at 20 k-points) and 26 s (bands at 97 k-points) on 4 vCPUs (Intel Xeon).", "Together these used 7.9 vCPU-minutes."]}}